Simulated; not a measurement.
{"formula": "Nb10Si3B3", "space_group": "Fmm2", "property": "plasma frequency and Fermi velocity", "method": {"name": "r²SCAN", "program": "The DFT code and BoltzTraP2 26.3.1", "known_error": "In our tests on 28 metals, its plasma frequencies missed the measured ones by 13% in the median and were mostly too high, most of all in the magnets Fe and FeSn, at 1.7 and 2.6 times the measured."}, "notes": ["BoltzTraP2 interpolated the bands from 2772 irreducible k-points. The sums over the Fermi surface are at 300 K, without spin–orbit coupling. The plasma frequency is Drude's, unscreened. All electrons are taken to have one mean free path λ, which isn't calculated. Correlations that make electrons heavier are left out."], "values": {"plasma_frequency_eV": 2.67, "rms_fermi_velocity_1e5_m_per_s": 4.12, "resistivity_times_mean_free_path_1e-16_ohm_m2": 30.2, "lowest_plasma_frequency_eV": 2.61, "highest_plasma_frequency_eV": 2.74, "resistivity_times_mean_free_path_along_best_axis_1e-16_ohm_m2": 27.3, "resistivity_times_mean_free_path_along_worst_axis_1e-16_ohm_m2": 32.1}, "structure": {"cell": {"a": 8.94, "b": 11.705, "c": 8.987}, "sites": [["Nb", "8c", 0, 0.1383, 0], ["Nb", "8c", 0, 0.1418, 0.3291], ["Nb", "8d", 0.2463, 0, 0.9171], ["Nb", "16e", 0.1732, 0.1415, 0.6734], ["Si", "4a", 0, 0, 0.5497], ["Si", "8b", 0.25, 0.25, 0.422], ["B", "4a", 0, 0, 0.7918], ["B", "8d", 0.1136, 0, 0.1678]], "relaxed_in": "r²SCAN", "starting_structure": "a calculated one from the Materials Project"}, "ground_state": {"method": "r²SCAN", "program": "dft", "energy_above_hull_meV_per_atom": 10, "magnetic_order": "none"}, "notes_on_the_results": {"notes": ["The plasma frequency is 2.74 eV along a, 2.67 along b and 2.61 along c, with a root mean square of 2.67. On their own k-mesh, these sums have 0.24 states per eV and atom at the Fermi level.", "The resistivity times λ is 27.3 × 10⁻¹⁶ Ω m² along a, 31.5 along c and 32.1 along b, with a harmonic mean of 30.2."]}, "run_times": {"this_property": ["r²SCAN single point with band energies, 9 runs (16 atoms, 6×6×6 k-mesh): from 17 s (bands at 79 k-points) to 68 s (bands at 924 k-points) on 16 vCPUs (AMD EPYC), summing to 6.4 min.", "BoltzTraP2, band interpolation and Boltzmann transport, 4 runs (16 atoms, 8 bands): from 3 s (79 irreducible k-points) to 43 s (2,772 irreducible k-points) on 4 vCPUs (Intel Xeon), summing to 54 s.", "Together these used 1.8 vCPU-hours."]}}